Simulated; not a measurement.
{"formula": "YAuSnSe3", "space_group": "Pnma", "property": "electric field gradients and quadrupole couplings", "method": {"name": "r²SCAN+rVV10", "program": "dft", "known_error": "These runs use's own PAW data, which differ from the ground state's."}, "notes": ["The gradients are for atoms at rest. Vzz is the tensor's principal value of largest size. A coupling is the size of eQVzz/h, for the isotope's tabulated quadrupole moment Q (Stone, IAEA, INDC(NDS)-0833, 2021). A site's number counts its element's sites in the structure's order.", "Spin–orbit coupling is left out, which can move the gradients at and beside Au and Sn. In our tests it moved some heavy elements' by next to nothing, and Bi's in Bi₂Se₃ by over half."], "caution": "Some of these results are doubtful; see the notes after them.", "structure": {"cell": {"a": 12.114, "b": 4.145, "c": 12.501}, "sites": [["Y", "4c", 0.0134, 0.25, 0.1662], ["Au", "4c", 0.3001, 0.25, 0.9032], ["Sn", "4c", 0.1825, 0.25, 0.568], ["Se", "4c", 0.1016, 0.25, 0.9486], ["Se", "4c", 0.2509, 0.25, 0.2069], ["Se", "4c", 0.4851, 0.25, 0.8246]], "relaxed_in": "r²SCAN+rVV10", "starting_structure": "a calculated one from the Open Quantum Materials Database"}, "values": {"sites": {"Y": {"Vzz_1e21_V_per_m2": 5.84, "asymmetry": 0.87}, "Au": {"Vzz_1e21_V_per_m2": -33.9, "asymmetry": 0.29, "Vzz_axis": "towards a neighbouring Se", "isotope": "197Au", "quadrupole_coupling_size_MHz": 449, "highest_NQR_line_MHz": 227}, "Sn": {"Vzz_1e21_V_per_m2": 13.2, "asymmetry": 0.63}, "Se1": {"Vzz_1e21_V_per_m2": 18.8, "asymmetry": 0.05}, "Se2": {"Vzz_1e21_V_per_m2": -13.2, "asymmetry": 0.93}, "Se3": {"Vzz_1e21_V_per_m2": -17.4, "asymmetry": 0.89}}}, "ground_state": {"method": "r²SCAN+rVV10", "program": "dft", "energy_above_hull_meV_per_atom": 93, "magnetic_order": "none"}, "notes_on_the_results": {"notes": ["By Löwdin's projections in the DFT code, Au's d orbitals hold 9.66 electrons, and dxy + dx²−y² − (dxz + dyz)/2 − dz² is +0.15, with z along the axis of Vzz. These counts move charge from anions to cations, so they compare only between sites with like neighbours, and to about 0.03 electron. A positive imbalance makes Vzz more positive, but uneven p orbitals, which aren't counted, often outweigh it.", "The gradient at Au is less sure than the known error says. Those of linear gold(I) were 11 to 38% too small, and those of square-planar gold(III) up to 1.9 mm/s off, most of all where the measured one is near zero.", "Where the asymmetry is near 1, Vzz's sign and axis say little.", "The remaining notes are on the crystal's structure and ground state.", "At its size, the gap in r²SCAN+rVV10 is typically 20 to 40% too narrow, by our tests, and can be under half the real one."]}, "run_times": {"this_property": ["r²SCAN+rVV10 single point with electric field gradients (24 atoms, 81 k-points): 1.9 min on 4 vCPUs (Intel Xeon).", "r²SCAN+rVV10 single point (24 atoms, 81 k-points): 49 s on 16 vCPUs (Intel Xeon).", "Together these used 21 vCPU-minutes."]}}